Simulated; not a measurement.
{"formula": "AgCoO2", "space_group": "P6_3/mmc", "property": "surface energy and band edges", "of": {"face": "(0 0 0 1)", "terminations": ["O, with Co at 0.96 Å beneath it as cut", "Ag, with O at 2.10 Å beneath it as cut"]}, "method": {"name": "r²SCAN+U (U = 2.3 eV on Co) on a slab", "program": "dft"}, "notes": ["The cut breaks 14.0 Ag–O (2.10 Å) bonds per nm², for the two new faces together.", "The slab's two sides differ, so its energy and stress are their means, and any pair of numbers is in the order of the terminations.", "With a U, the d or f electrons at a face may have several states, and no other was sought.", "The slab is bare and stoichiometric. A learned potential (PET-OMat) chose its cut.", "The remaining notes are on the crystal's structure and ground state.", "r²SCAN+U puts Cu's and Ag's filled d levels too high, so such a compound's gap is typically 0.8 to 1.5 eV too narrow, and can close."], "caution": "Some of these results are doubtful; see the notes after them.", "structure": {"cell": {"a": 2.867, "c": 12.254}, "sites": [["Ag", "2c", "1/3", "2/3", 0.25], ["Co", "2a", 0, 0, 0], ["O", "4f", "1/3", "2/3", 0.0784]], "relaxed_in": "r²SCAN+U (U = 2.3 eV on Co)", "starting_structure": "a calculated one from the Materials Project", "slab": {"atoms": 16, "thickness_A": 24.5, "surface_cell": {"a": 2.87, "b": 2.87, "gamma": 120.0}}}, "values": {"mean_surface_energy_J_per_m2": null, "ionisation_energy_eV": null, "electron_affinity_eV": null}, "ground_state": {"method": "r²SCAN+U", "program": "dft", "energy_above_hull_meV_per_atom": 0, "magnetic_order": "none"}, "notes_on_the_results": {"notes": ["As cut, the slab has an electric field inside, from a polar cut or from charge that passes between its sides, and it wasn't relaxed. Another termination of this face needn't have one. Such a field tilts a slab's levels, and makes its energy depend on its thickness. So its figures are unreliable, and none is given as a value."], "on_the_method": {"known_error": "None applies, since it gives no value."}}, "run_times": {"this_property": ["The learned potential PET-OMat, first guess at the structure, which DFT may not use (8 atoms): 12 s on 4 vCPUs (Intel Xeon).", "The learned potential PET-OMat, screening and relaxations of candidate slabs, 4 runs (at most 128 atoms): from 36 s (1 face) to 6.5 min (13 faces) on 16 vCPUs, summing to 9.8 min.", "r²SCAN+U relaxation in a fixed cell, 6 runs (cell with vacuum): from 31 s (40 atoms, 12 k-points, 6 steps) to 1.7 min (128 atoms, 6 k-points, 4 steps) on 16 vCPUs (AMD EPYC), summing to 7.0 min.", "r²SCAN+U single point, 11 runs: from 6 s (8 atoms, 98 k-points) to 1.9 min (8 atoms, 2,565 k-points) on 4 vCPUs (AMD EPYC), summing to 5.3 min.", "r²SCAN+U single point, 9 runs (cell with vacuum): from 18 s (16 atoms, 361 k-points) to 5.2 min (64 atoms, 95 k-points) on 16 vCPUs (AMD EPYC), summing to 12 min.", "r²SCAN+U single point with band energies, 3 runs (cell with vacuum): from 78 s (64 atoms, 14 k-points, bands at 27 k-points) to 3.5 min (128 atoms, 8 k-points, bands at 22 k-points) on 16 vCPUs (AMD EPYC), summing to 6.8 min.", "r²SCAN+U single point with band energies, 2 runs (8 atoms, bands at 1 k-point): 6 s (128 k-points) and 6 s (98 k-points) on 4 vCPUs (AMD EPYC).", "HSE06 single point with band energies (8 atoms, 128 k-points, bands at 4 k-points): 11 s on 16 vCPUs (AMD EPYC).", "HSE06 single point, 2 runs (cell with vacuum): 5.0 min (40 atoms, 5 k-points) and 8.2 min (64 atoms, 3 k-points) on 16 vCPUs (AMD EPYC).", "HSE06 single point (80 atoms, 3 k-points, cell with vacuum): 16 min on 32 vCPUs (AMD EPYC).", "Together these used 22 vCPU-hours.", "These runs were for 5 cuts of its faces together."]}}